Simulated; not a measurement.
{"formula": "MgHg3Se4", "space_group": "I-42m", "property": "surface energy and band edges", "of": {"face": "(1 0 1)", "termination": "half a plane of Hg, with Se at 0.73 Å and Hg at 1.36 Å beneath it as cut"}, "method": {"name": "r²SCAN+rVV10 on a slab, with HSE06 for the band edges that are marked so", "program": "dft", "known_error": "In our tests on ten faces, ionisation energies were on average 0.4 eV off in HSE06 and 0.8 in r²SCAN, and up to 1.1 and 1.7 too low (MgO), and seven faces' affinities 0.3 and 0.4 eV off on average, and up to 0.9 and 1.2; the surface energy is untested."}, "notes": ["The band edges are the crystal's own, and leave out the face's states in the gap.", "The cut leaves half of one plane on each side, and a face that ends in a whole plane can have very different values.", "The cut breaks 9.7 Hg–Se (2.66 Å) bonds per nm², for the two new faces together.", "The slab is bare and stoichiometric. A learned potential (PET-OMat) chose its cut and starting positions, from which r²SCAN+rVV10 relaxed it, with its middle held. A reconstruction may have been missed.", "The values leave out spin–orbit coupling."], "caution": "Some of these results are doubtful; see the notes after them.", "structure": {"cell": {"a": 6.089, "c": 12.171}, "sites": [["Mg", "2a", 0, 0, 0], ["Hg", "2b", 0, 0, 0.5], ["Hg", "4d", 0, 0.5, 0.25], ["Se", "8i", 0.2431, 0.2431, 0.1218]], "relaxed_in": "r²SCAN+rVV10", "starting_structure": "a calculated one from the Alexandria database", "slab": {"atoms": 64, "thickness_A": 21.8, "surface_cell": {"a": 6.09, "b": 13.61, "gamma": 90.0}}}, "values": {"surface_energy_J_per_m2": 0.4, "ionisation_energy_eV": 6.16, "electron_affinity_eV": 5.86, "ionisation_energy_hse06_eV": 6.45, "electron_affinity_hse06_eV": 5.67, "filled_surface_states_above_valence_top_eV": 0.39, "tensile_surface_stress_averaged_over_directions_N_per_m": 0.1, "outer_atoms_move_out_from_slab_middle_A": {"Hg": -1.17}}, "ground_state": {"method": "r²SCAN+rVV10", "program": "dft", "energy_above_hull_meV_per_atom": 36, "magnetic_order": "none"}, "notes_on_the_results": {"notes": ["Relaxing moves Hg atoms by up to 1.4 Å, so the values are of a face that has rearranged, and may no longer end as it was cut.", "The remaining notes are on the crystal's structure and ground state.", "In r²SCAN+rVV10, a gap as narrow as this crystal's is often half the real one, or less."]}, "run_times": {"this_property": ["The learned potential PET-OMat, first guess at the structure, which DFT may not use (8 atoms): 11 s on 4 vCPUs (Intel Xeon).", "The learned potential PET-OMat, screening and relaxations of candidate slabs, 3 runs (at most 128 atoms): from 35 s (1 face) to 3.8 min (13 faces) on 16 vCPUs (Intel Xeon), summing to 6.3 min.", "r²SCAN+rVV10 relaxation in a fixed cell, 6 runs (cell with vacuum): from 23 s (24 atoms, 9 k-points, 4 steps) to 2.1 min (64 atoms, 8 k-points, 6 steps) on 16 vCPUs (AMD EPYC), summing to 5.9 min.", "r²SCAN+rVV10 single point, 8 runs (cell with vacuum): from 19 s (24 atoms, 16 k-points) to 82 s (64 atoms, 15 k-points) on 16 vCPUs, summing to 5.2 min.", "r²SCAN+rVV10 single point, 5 runs: from 17 s (8 atoms, 128 k-points) to 60 s (16 atoms, 105 k-points) on 4 vCPUs (AMD EPYC), summing to 2.9 min.", "r²SCAN+rVV10 single point with band energies, 3 runs (cell with vacuum): from 48 s (32 atoms, 25 k-points, bands at 16 k-points) to 2.9 min (64 atoms, 15 k-points, bands at 14 k-points) on 16 vCPUs, summing to 4.7 min.", "r²SCAN+rVV10 single point with band energies (8 atoms, 75 k-points, bands at 1 k-point): 10 s on 4 vCPUs (AMD EPYC).", "HSE06 single point (8 atoms, 75 k-points): 18 s on 16 vCPUs (AMD EPYC).", "HSE06 single point with band energies (8 atoms, 75 k-points, bands at 3 k-points): 39 s on 16 vCPUs (AMD EPYC).", "HSE06 single point, 3 runs (cell with vacuum): from 65 s (24 atoms, 9 k-points) to 6.5 min (48 atoms, 6 k-points) on 16 vCPUs (AMD EPYC), summing to 9.3 min.", "Together these used 8.9 vCPU-hours.", "These runs were for 3 cuts of its faces together."]}}